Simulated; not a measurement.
{"formula": "BaGaSb3", "space_group": "Cc", "property": "Mössbauer parameters", "of": {"nucleus": "121Sb"}, "method": {"name": "r²SCAN+rVV10", "program": "dft", "known_error": "In our tests its isomer shifts missed 16 measured ones by 0.5 mm/s on average, and its quadrupole couplings missed 83 measured ones of various elements, three of them Sb's, by 10% in the median."}, "notes": ["The parameters are for atoms at rest. Velocities are for the γ ray of 37.13 keV. The coupling is eQVzz, for the ground level's tabulated quadrupole moment Q of −543 mb (Stone, IAEA, INDC(NDS)-0833, 2021). A site's number counts its element's sites in the structure's order.", "The isomer shift is against InSb, from the density at the nucleus by a straight line that is fitted to the measured shifts of 16 sites. In our tests that line put InSb itself at +0.47 mm/s, and not at zero. How well it ranks similar crystals hasn't been tested.", "Spin–orbit coupling is left out, which can move the gradients at and beside Sb. In our tests it moved some heavy elements' by next to nothing, and Bi's in Bi₂Se₃ by over half.", "Where the asymmetry is near 1, the signs and Vzz's axis say little.", "The remaining notes are on the crystal's structure and ground state.", "Without spin–orbit coupling, a narrow gap in r²SCAN+rVV10 of a compound of Sb, Te, Hg or Tl can be too wide as well as too narrow."], "values": {"sites": {"Sb1": {"isomer_shift_mm_per_s": -0.4, "quadrupole_coupling_mm_per_s": 13.47, "Vzz_1e21_V_per_m2": -30.7, "asymmetry": 0.89, "Vzz_axis": "at 81° to its shortest bond (to Ga)"}, "Sb2": {"isomer_shift_mm_per_s": -1.1, "quadrupole_coupling_mm_per_s": -13.01, "Vzz_1e21_V_per_m2": 29.7, "asymmetry": 0.54, "Vzz_axis": "at 85° to its shortest bond (to Ga)"}, "Sb3": {"isomer_shift_mm_per_s": -1.97, "quadrupole_coupling_mm_per_s": 12.03, "Vzz_1e21_V_per_m2": -27.4, "asymmetry": 0.37, "Vzz_axis": "at 33° to its shortest bond (to Ga)"}}, "mean_isomer_shift_mm_per_s": -1.16}, "structure": {"cell": {"a": 8.126, "b": 9.733, "c": 8.596, "beta": 92.48}, "sites": [["Ba", "4a", 0, 0.1475, 0], ["Ga", "4a", 0.0373, 0.4833, 0.5613], ["Sb", "4a", 0.2956, 0.3663, 0.1441], ["Sb", "4a", 0.3366, 0.0142, 0.3013], ["Sb", "4a", 0.4886, 0.2541, 0.9053]], "relaxed_in": "r²SCAN+rVV10", "starting_structure": "a calculated one from the Alexandria database"}, "ground_state": {"method": "r²SCAN+rVV10", "program": "dft", "energy_above_hull_meV_per_atom": 114, "magnetic_order": "none"}, "notes_on_the_results": {"notes": ["By Löwdin's projections, Sb1's valence shell holds 1.57 s and 3.54 p electrons, of which the p orbital along the axis of Vzz holds 1.40 electrons, and the two across it 1.07 each on average; Sb2's valence shell holds 1.61 s and 3.38 p electrons, of which the p orbital along the axis of Vzz holds 0.94 electrons, and the two across it 1.22 each on average; Sb3's valence shell holds 1.68 s and 3.25 p electrons, of which the p orbital along the axis of Vzz holds 1.26 electrons, and the two across it 0.99 each on average. These counts move charge from anions to cations, so they compare only between sites with like neighbours, and to about 0.03 electron. In our tests such counts followed large changes of a gradient, but not always those of about 10%. In a few test crystals an s electron was worth about −19 mm/s of shift, and a p electron +1."]}, "run_times": {"this_property": ["r²SCAN+rVV10 single point with electric field gradients (10 atoms, 135 k-points): 19 s on 16 vCPUs (AMD EPYC).", "r²SCAN+rVV10 single point (10 atoms, 135 k-points): 28 s on 16 vCPUs (AMD EPYC).", "Together these used 13 vCPU-minutes."]}}